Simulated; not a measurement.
{"series": "direct exchange between the top two layers, as the cover changes (dopant: C; crystal: Si; face: (001)-2×1)", "what_changes": "the cover", "about": "These values are gathered from the members' own records, and the series may have further members that aren't given here. A pair of members is compared in the methods that have both. The methods disagree on it if two put it in opposite orders, each by more than any stated margin, and it's otherwise too close to tell if one is within that margin. Signs are counted likewise. A percentage is null where the mean size is within the margin. Agreement between methods doesn't show that they're right.", "quantities": [{"quantity": "the barrier from the lowest earlier minimum on the surface to the saddle, in eV", "methods_and_checks": [{"for": ["Cl", "none"], "about": "Plane-wave PAW DFT on slabs in the DFT code, with no zero-point terms. A learned potential proposed the structures, r²SCAN+rVV10 converged them, and any other method is a single point on those. This sort of step hasn't been checked against measurements. Where 17 of our saddles' energies from the gas were set against experiments, mostly for small molecules on silicon and metals, r²SCAN+rVV10 was off by 0.38 eV on average (70% of their mean size), and too low in 16. On the same structures the error was 0.30 eV (55%) in rev-vdW-DF2, 0.28 eV (51%) in RPBE. RPBE has no dispersion term, so can put a state that dispersion binds, as it does a large adsorbed molecule, far too high. The methods' agreement is therefore also counted without it."}, {"for": ["H"], "about": "Plane-wave PAW DFT on slabs in the DFT code, with no zero-point terms. A learned potential proposed the structures, r²SCAN+rVV10 converged them, and any other method is a single point on those. This sort of step hasn't been checked against measurements. Where 17 of our saddles' energies from the gas were set against experiments, mostly for small molecules on silicon and metals, r²SCAN+rVV10 was off by 0.38 eV on average (70% of their mean size), and too low in 16. On the same structures the error was 0.30 eV (55%) in rev-vdW-DF2, 0.28 eV (51%) in RPBE. RPBE has no dispersion term, so can put a state that dispersion binds, as it does a large adsorbed molecule, far too high. The methods' agreement is therefore also counted without it. A value “on a cluster” is a hybrid's on the slab, corrected to the named method on a cluster that is cut from it, and so isn't independent of that hybrid's."}], "members": [{"member": "Cl", "r²SCAN+rVV10": 3.16, "HSE06-D3(BJ)": 3.22, "rev-vdW-DF2": 2.98, "RPBE": 3.13}, {"member": "H", "note": "Its own record lists a doubt.", "r²SCAN+rVV10": 3.01, "HSE06-D3(BJ)": 2.94, "rev-vdW-DF2": 2.78, "RPBE": 2.8}, {"member": "none", "note": "Its own record lists a doubt. In one of its states a bare dimer is flat, and the methods disagree on what that costs.", "r²SCAN+rVV10": 1.84, "HSE06-D3(BJ)": 2.01, "rev-vdW-DF2": 1.79, "RPBE": 1.89}], "agreement": {"margin": 0.03, "all methods but RPBE": {"on_each_member's_sign": {"agree": 3, "disagree": 0}, "on_each_pair's_order": {"agree": 3, "disagree": 0}}, "all methods": {"on_each_member's_sign": {"agree": 3, "disagree": 0}, "on_each_pair's_order": {"agree": 3, "disagree": 0}}, "HSE06-D3(BJ) against r²SCAN+rVV10": {"on_each_member's_sign": {"agree": 3, "disagree": 0}, "on_each_pair's_order": {"agree": 3, "disagree": 0}, "mean_difference": 0.0533, "mean_absolute_difference_as_percent_of_the_mean_size": 3.7, "mean_absolute_difference_in_changes_between_members_as_percent_of_their_mean_size": 18.2}, "rev-vdW-DF2 against r²SCAN+rVV10": {"on_each_member's_sign": {"agree": 3, "disagree": 0}, "on_each_pair's_order": {"agree": 3, "disagree": 0}, "mean_difference": -0.153, "mean_absolute_difference_as_percent_of_the_mean_size": 5.7, "mean_absolute_difference_in_changes_between_members_as_percent_of_their_mean_size": 13.6}, "RPBE against r²SCAN+rVV10": {"on_each_member's_sign": {"agree": 3, "disagree": 0}, "on_each_pair's_order": {"agree": 3, "disagree": 0}, "mean_difference": -0.0633, "mean_absolute_difference_as_percent_of_the_mean_size": 3.6, "mean_absolute_difference_in_changes_between_members_as_percent_of_their_mean_size": 19.7}}}, {"quantity": "the largest rise on the whole way from the reactants to the products, any desorption included, in eV", "methods_and_checks": [{"for": ["Cl", "none"], "about": "Plane-wave PAW DFT on slabs in the DFT code, with no zero-point terms. A learned potential proposed the structures, r²SCAN+rVV10 converged them, and any other method is a single point on those. This sort of step hasn't been checked against measurements. Where 17 of our saddles' energies from the gas were set against experiments, mostly for small molecules on silicon and metals, r²SCAN+rVV10 was off by 0.38 eV on average (70% of their mean size), and too low in 16. On the same structures the error was 0.30 eV (55%) in rev-vdW-DF2, 0.28 eV (51%) in RPBE. RPBE has no dispersion term, so can put a state that dispersion binds, as it does a large adsorbed molecule, far too high. The methods' agreement is therefore also counted without it."}, {"for": ["H"], "about": "Plane-wave PAW DFT on slabs in the DFT code, with no zero-point terms. A learned potential proposed the structures, r²SCAN+rVV10 converged them, and any other method is a single point on those. This sort of step hasn't been checked against measurements. Where 17 of our saddles' energies from the gas were set against experiments, mostly for small molecules on silicon and metals, r²SCAN+rVV10 was off by 0.38 eV on average (70% of their mean size), and too low in 16. On the same structures the error was 0.30 eV (55%) in rev-vdW-DF2, 0.28 eV (51%) in RPBE. RPBE has no dispersion term, so can put a state that dispersion binds, as it does a large adsorbed molecule, far too high. The methods' agreement is therefore also counted without it. A value “on a cluster” is a hybrid's on the slab, corrected to the named method on a cluster that is cut from it, and so isn't independent of that hybrid's."}], "members": [{"member": "Cl", "r²SCAN+rVV10": 3.16, "HSE06-D3(BJ)": 3.22, "rev-vdW-DF2": 2.98, "RPBE": 3.13}, {"member": "H", "note": "Its own record lists a doubt.", "r²SCAN+rVV10": 3.01, "HSE06-D3(BJ)": 2.94, "rev-vdW-DF2": 2.78, "RPBE": 2.8}, {"member": "none", "note": "Its own record lists a doubt. In one of its states a bare dimer is flat, and the methods disagree on what that costs.", "r²SCAN+rVV10": 1.84, "HSE06-D3(BJ)": 2.01, "rev-vdW-DF2": 1.79, "RPBE": 1.89}], "agreement": {"margin": 0.03, "all methods but RPBE": {"on_each_member's_sign": {"agree": 3, "disagree": 0}, "on_each_pair's_order": {"agree": 3, "disagree": 0}}, "all methods": {"on_each_member's_sign": {"agree": 3, "disagree": 0}, "on_each_pair's_order": {"agree": 3, "disagree": 0}}, "HSE06-D3(BJ) against r²SCAN+rVV10": {"on_each_member's_sign": {"agree": 3, "disagree": 0}, "on_each_pair's_order": {"agree": 3, "disagree": 0}, "mean_difference": 0.0533, "mean_absolute_difference_as_percent_of_the_mean_size": 3.7, "mean_absolute_difference_in_changes_between_members_as_percent_of_their_mean_size": 18.2}, "rev-vdW-DF2 against r²SCAN+rVV10": {"on_each_member's_sign": {"agree": 3, "disagree": 0}, "on_each_pair's_order": {"agree": 3, "disagree": 0}, "mean_difference": -0.153, "mean_absolute_difference_as_percent_of_the_mean_size": 5.7, "mean_absolute_difference_in_changes_between_members_as_percent_of_their_mean_size": 13.6}, "RPBE against r²SCAN+rVV10": {"on_each_member's_sign": {"agree": 3, "disagree": 0}, "on_each_pair's_order": {"agree": 3, "disagree": 0}, "mean_difference": -0.0633, "mean_absolute_difference_as_percent_of_the_mean_size": 3.6, "mean_absolute_difference_in_changes_between_members_as_percent_of_their_mean_size": 19.7}}}, {"quantity": "the reaction energy, in eV", "methods_and_checks": [{"for": ["Cl", "none"], "about": "Plane-wave PAW DFT on slabs in the DFT code, with no zero-point terms. A learned potential proposed the structures, r²SCAN+rVV10 converged them, and any other method is a single point on those. This sort of step hasn't been checked against measurements. Where 17 of our saddles' energies from the gas were set against experiments, mostly for small molecules on silicon and metals, r²SCAN+rVV10 was off by 0.38 eV on average (70% of their mean size), and too low in 16. On the same structures the error was 0.30 eV (55%) in rev-vdW-DF2, 0.28 eV (51%) in RPBE. RPBE has no dispersion term, so can put a state that dispersion binds, as it does a large adsorbed molecule, far too high. The methods' agreement is therefore also counted without it."}, {"for": ["H"], "about": "Plane-wave PAW DFT on slabs in the DFT code, with no zero-point terms. A learned potential proposed the structures, r²SCAN+rVV10 converged them, and any other method is a single point on those. This sort of step hasn't been checked against measurements. Where 17 of our saddles' energies from the gas were set against experiments, mostly for small molecules on silicon and metals, r²SCAN+rVV10 was off by 0.38 eV on average (70% of their mean size), and too low in 16. On the same structures the error was 0.30 eV (55%) in rev-vdW-DF2, 0.28 eV (51%) in RPBE. RPBE has no dispersion term, so can put a state that dispersion binds, as it does a large adsorbed molecule, far too high. The methods' agreement is therefore also counted without it. A value “on a cluster” is a hybrid's on the slab, corrected to the named method on a cluster that is cut from it, and so isn't independent of that hybrid's."}], "members": [{"member": "Cl", "r²SCAN+rVV10": 1.34, "HSE06-D3(BJ)": 1.31, "rev-vdW-DF2": 1.24, "RPBE": 1.21}, {"member": "H", "note": "Its own record lists a doubt.", "r²SCAN+rVV10": -0.45, "HSE06-D3(BJ)": -0.5, "rev-vdW-DF2": -0.38, "RPBE": -0.46, "ωB97M-V on a cluster": -0.38}, {"member": "none", "note": "Its own record lists a doubt. In one of its states a bare dimer is flat, and the methods disagree on what that costs.", "r²SCAN+rVV10": -0.55, "HSE06-D3(BJ)": -0.59, "rev-vdW-DF2": -0.44, "RPBE": -0.47}], "agreement": {"margin": 0.03, "all methods but RPBE and ωB97M-V on a cluster": {"on_each_member's_sign": {"agree": 3, "disagree": 0}, "on_each_pair's_order": {"agree": 3, "disagree": 0}}, "all methods": {"on_each_member's_sign": {"agree": 3, "disagree": 0}, "on_each_pair's_order": {"agree": 2, "disagree": 0, "too_close_to_tell": 1}}, "HSE06-D3(BJ) against r²SCAN+rVV10": {"on_each_member's_sign": {"agree": 3, "disagree": 0}, "on_each_pair's_order": {"agree": 3, "disagree": 0}, "mean_difference": -0.04, "mean_absolute_difference_as_percent_of_the_mean_size": 5.1, "mean_absolute_difference_in_changes_between_members_as_percent_of_their_mean_size": 1.1}, "rev-vdW-DF2 against r²SCAN+rVV10": {"on_each_member's_sign": {"agree": 3, "disagree": 0}, "on_each_pair's_order": {"agree": 3, "disagree": 0}, "mean_difference": 0.0267, "mean_absolute_difference_as_percent_of_the_mean_size": 12.0, "mean_absolute_difference_in_changes_between_members_as_percent_of_their_mean_size": 11.1}, "RPBE against r²SCAN+rVV10": {"on_each_member's_sign": {"agree": 3, "disagree": 0}, "on_each_pair's_order": {"agree": 2, "disagree": 0, "too_close_to_tell": 1}, "mean_difference": -0.02, "mean_absolute_difference_as_percent_of_the_mean_size": 9.4, "mean_absolute_difference_in_changes_between_members_as_percent_of_their_mean_size": 11.1}}}]}